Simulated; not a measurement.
{"formula": "CuZrF6", "space_group": "C2/m", "property": "magnetic ground state among collinear orders", "method": {"name": "r²SCAN", "program": "dft", "known_error": "On insulators without a U in our tests, it told rightly whether a magnet has a net moment or is an antiferromagnet in 124 of 135, missed measured ordered moments by 0.4 μB on average, and gave an order to 9 of 22 that really have none. Its competing phases and elements may have used one too. Put on one zero, their energies agreed within 0.13 meV per atom in nine of ten, but about one magnetic run in fifty ended in another state."}, "notes": ["The moments are spins alone, and a site's is that within a sphere whose radius is about 0.4 of its atom's shortest bond.", "A label such as F1 counts that element's sites, in the structure's order."], "caution": "Some of these results are doubtful; see the notes after them.", "structure": {"cell": {"a": 7.774, "b": 7.913, "c": 5.615, "beta": 132.8}, "sites": [["Cu", "2a", 0, 0, 0], ["Zr", "2b", 0, 0.5, 0], ["F", "4g", 0, 0.2441, 0], ["F", "4i", 0.2012, 0, 0.9163], ["F", "4i", 0.3082, 0, 0.5251]], "relaxed_in": "r²SCAN", "starting_structure": "a calculated one from the Materials Project"}, "values": {"magnetic_order": "antiferromagnetic", "kind_of_order_is_decided_in_this_method": true, "net_moment_μB_per_formula_unit": 0.0, "site_moments_μB": {"Cu": [0.81, -0.81], "F1": [0.04, -0.04], "F2": [0.04, -0.04]}, "list_of_orders": [{"order": "the ground state's order (spins opposed in half of the Cu–Cu pairs at 5.55 Å and all at 5.61 Å)", "energy_meV_per_magnetic_atom": -2.3}, {"order": "spins opposed in half of the Cu–Cu pairs at 5.55 Å and none at 5.61 Å", "energy_meV_per_magnetic_atom": -2.3}, {"order": "spins opposed in all of the Cu–Cu pairs at 5.55 Å and none at 5.61 Å", "energy_meV_per_magnetic_atom": -0.3}, {"order": "spins opposed in all of the Cu–Cu pairs at 5.55 Å and all at 5.61 Å", "energy_meV_per_magnetic_atom": -0.1}, {"order": "parallel spins", "energy_meV_per_magnetic_atom": 0}]}, "ground_state": {"method": "r²SCAN", "program": "dft", "energy_above_hull_meV_per_atom": 49}, "notes_on_the_results": {"notes": ["By their coarse meshes of k-points, the list's energies can be several meV off.", "Started from a learned potential's guess instead, DFT relaxes the crystal into another form, with space group P-1 and 14.32 Å³ per atom, which is 5 meV per atom lower. That form is antiferromagnetic, with moments of up to 0.81 μB within atomic spheres.", "Spins are opposed in half of the Cu–Cu pairs at 5.55 Å and in all at 5.61 Å. The spins form alternating (1 1 −1) layers, 4.6 Å apart.", "This is the lowest state found from seven collinear starts. The list's distances and energies, per Cu, are from rougher runs with fewer k-points, on the structure relaxed from parallel spins. With the full k-points, and relaxed only where that promised a gain, this state lies 2.3 meV per Cu below parallel spins. Relaxing this order promised next to no gain, so its structure is the one to which the parallel start relaxed. The list leaves out further states, from +0.2 up.", "Without a U, the gap in r²SCAN of a compound with moments on an open d shell can be several times too narrow."]}}